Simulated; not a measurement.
{"formula": "C2H2AgN7O4", "space_group": "P2_12_12_1", "property": "Bader charges", "method": {"name": "r²SCAN+rVV10, with Bader's analysis of the density", "program": "our DFT code", "known_error": "In our tests on over 100 crystals, our DFT code's and VASP's mean charges of an element differed by 0.01 e in the median, and by about 0.3 e at most, in perchlorates, where our DFT code's match a calculation with all the electrons."}, "notes": ["Sites are numbered by element in the order of the structure's list, and are given only where an element's atoms differ by 0.05 e or more.", "A Bader charge is not an oxidation state: in a salt it's usually smaller, and in an alloy it also counts how the atoms share the space.", "Our own script averages the atoms' charges, and gives any maximum of the density on a bond between two like atoms of a non-metal or metalloid to those atoms.", "The remaining notes are on the crystal's structure and ground state.", "r²SCAN+rVV10 puts Cu's and Ag's filled d levels too high, so such a compound's gap is typically 0.6 to 1.1 eV too narrow, and can close."], "structure": {"cell": {"a": 5.563, "b": 8.473, "c": 14.92}, "sites": [["Ag", "4a", 0.2555, 0.0961, 0.439], ["C", "4a", 0.2423, 0.1413, 0.1599], ["C", "4a", 0.2377, 0.7116, 0.6967], ["O", "4a", 0.0633, 0.4105, 0.6814], ["O", "4a", 0.1677, 0.7768, 0.1754], ["O", "4a", 0.2287, 0.488, 0.8607], ["O", "4a", 0.2325, 0.6365, 0.9806], ["N", "4a", 0.0117, 0.0434, 0.0319], ["N", "4a", 0.0142, 0.3053, 0.0789], ["N", "4a", 0.0439, 0.5356, 0.1561], ["N", "4a", 0.091, 0.1587, 0.0897], ["N", "4a", 0.1204, 0.3821, 0.1449], ["N", "4a", 0.1834, 0.4717, 0.4327], ["N", "4a", 0.2268, 0.6363, 0.1711], ["H", "4a", 0.1423, 0.6688, 0.7544], ["H", "4a", 0.1828, 0.9713, 0.6778]], "relaxed_in": "r²SCAN+rVV10", "starting_structure": "a measured one from the Crystallography Open Database"}, "values": {"mean_charges_e": {"Ag": 0.75, "C": 0.47, "O": -0.55, "N": 0.01, "H": 0.23}, "charges_of_unlike_sites_e": {"O1": -0.56, "O2": -0.53, "O3": -0.52, "O4": -0.58, "N1": -0.18, "N2": -0.03, "N3": -0.16, "N4": -0.46, "N5": -0.45, "N6": 0.66, "N7": 0.67}, "mean_basin_volumes_Å3": {"Ag": 20.6, "C": 10.0, "O": 14.8, "N": 9.3, "H": 4.5}}, "ground_state": {"method": "r²SCAN+rVV10", "program": "our DFT code", "energy_above_hull_meV_per_atom": 803, "magnetic_order": "none"}, "run_times": {"this_property": ["Our DFT code, r²SCAN+rVV10 single point with Bader charges (64 atoms, 60 k-points): 72 s on 16 vCPUs (AMD EPYC)."]}}